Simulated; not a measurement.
{"formula": "PrSbTe", "space_group": "P4/nmm", "property": "surface energy and work function", "of": {"face": "(0 0 1)", "termination": "Te, with Pr at 0.97 Å beneath it as cut"}, "method": {"name": "r²SCAN+rVV10 on a slab", "program": "our DFT code", "known_error": "In our r²SCAN tests, work functions were 0.2 eV too low on average and up to 0.7 (37 faces of 16 crystals), and five elements' mean surface energies within 21% of measurement; compounds' are untested."}, "notes": ["The surface stress is rough: in our test on one face of a metal, it went from 0.8 to 1.9 N/m with the mesh and the thickness.", "The cut breaks 10.6 Pr–Te (3.35 Å) bonds per nm², for the two new faces together.", "The slab is bare and stoichiometric. A learned potential (PET-OMat) chose its cut and starting positions, from which r²SCAN+rVV10 relaxed it. A reconstruction may have been missed, and no other thickness was tried.", "The values leave out spin–orbit coupling.", "The remaining notes are on the crystal's structure and ground state.", "Pr is calculated as trivalent, with its 4f electrons held in the core, so their moment and levels are left out. Its PAW file is pslibrary's, regenerated with an added f projector that was set by agreement with VASP.", "The ground state's values with spin–orbit coupling are our DFT code's without it, plus the changes that VASP finds in r²SCAN, since our DFT code can't add it with our PAW files that hold 4f electrons in the core."], "structure": {"origin_choice": 2, "cell": {"a": 4.341, "c": 9.627}, "sites": [["Pr", "2c", 0.25, 0.25, 0.2758], ["Sb", "2a", 0.75, 0.25, 0], ["Te", "2c", 0.25, 0.25, 0.6233]], "relaxed_in": "r²SCAN+rVV10", "starting_structure": "a calculated one from the Materials Project", "slab": {"atoms": 12, "thickness_A": 19.3, "surface_cell": {"a": 4.34, "b": 4.34, "gamma": 90.0}}}, "values": {"surface_energy_J_per_m2": 0.48, "work_function_eV": 5.6, "tensile_surface_stress_averaged_over_directions_N_per_m": 1.8, "outer_atoms_move_out_from_slab_middle_A": {"Te": 0.06}}, "ground_state": {"method": "r²SCAN+rVV10", "program": "our DFT code", "energy_above_hull_meV_per_atom": 0, "magnetic_order_without_4f_moments": "none"}, "run_times": {"this_property": ["The learned potential PET-OMat, first guess at the structure, which DFT may not use (6 atoms): 9 s on 4 vCPUs (AMD EPYC).", "The learned potential PET-OMat, screening and relaxations of candidate slabs, 3 runs (at most 128 atoms): from 36 s (1 face) to 1.7 min (12 faces) on 16 vCPUs (AMD EPYC), summing to 2.9 min.", "Our DFT code, r²SCAN+rVV10 relaxation in a fixed cell, 4 runs (cell with vacuum): from 17 s (12 atoms, 81 k-points, 6 steps) to 2.5 min (48 atoms, 20 k-points, 6 steps) on 16 vCPUs (AMD EPYC), summing to 4.8 min.", "Our DFT code, r²SCAN+rVV10 single point, 6 runs: from 14 s (12 atoms, 169 k-points, cell with vacuum) to 2.4 min (48 atoms, 42 k-points, cell with vacuum) on 16 vCPUs (AMD EPYC), summing to 4.8 min.", "Our DFT code, r²SCAN+rVV10 single point, 2 runs (6 atoms): 17 s (1,183 k-points) and 29 s (1,170 k-points) on 4 vCPUs (AMD EPYC).", "Our DFT code, r²SCAN+rVV10 single point with band energies, 2 runs (24 atoms, 78 k-points, bands at 21 k-points, cell with vacuum): 54 to 71 s each on 16 vCPUs (AMD EPYC).", "Together these used 4.0 vCPU-hours.", "These runs were for 4 cuts of its faces together."]}}